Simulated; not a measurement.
{"formula": "PdAl", "space_group": "Pm-3m", "property": "core-level binding energy in X-ray photoemission", "of": {"line": "Al 2p3/2"}, "method": {"name": "HSE06 without the valence electrons' spin–orbit coupling, with a core electron lifted to the Fermi level on one atom in a supercell of 32 atoms, and the valence electrons relaxed (ΔSCF)", "program": "dft", "known_error": "In our tests without moments, this calculation in HSE06 missed 25 measured lines of B to Ti by 0.45 eV on average, mostly on the low side."}, "notes": ["The energies are the calculation's own, with no measured line to set their scale. In the supercell, the DFT code's search for a lower state of the electrons was off. Satellites, vibrations and surfaces are left out.", "The remaining notes are on the crystal's structure and ground state.", "A real form can lie above another if it is made at high pressure or temperature. DFT can also misrank two forms, as r²SCAN puts rutile above anatase, and hcp Co above bcc."], "values": {"binding_energy_from_the_fermi_level_eV": 73.31, "counted_from": "the Fermi level"}, "structure": {"cell": {"a": 3.052}, "sites": [["Pd", "1a", 0, 0, 0], ["Al", "1b", 0.5, 0.5, 0.5]], "relaxed_in": "r²SCAN", "starting_structure": "a calculated one from the Materials Project"}, "ground_state": {"method": "r²SCAN", "program": "dft", "energy_above_hull_meV_per_atom": 35, "magnetic_order": "none"}, "notes_on_the_results": {"notes": ["The same calculation in plain r²SCAN gives 74.86 eV. Part of that difference is the core's own, and alike in all of the element's crystals.", "The energies include +0.05 eV, by which a finer search of the k-points moves their zero in the ground state's own functional.", "The remaining notes are on the crystal's structure and ground state.", "The crystal lies 35 meV per atom above another structure of this formula, one from the Materials Project in space group P2_13."]}, "run_times": {"this_property": ["HSE06 single point (2 atoms, 1,024 k-points): 10 s on 16 vCPUs (AMD EPYC).", "HSE06 ΔSCF core-level binding energy from a ground state and a spin-polarised core-hole run (32 atoms, 4×4×4 k-mesh): 9.4 min on 16 vCPUs (AMD EPYC).", "r²SCAN single point (2 atoms, 1,024 k-points): 1 s on 4 vCPUs (AMD EPYC).", "r²SCAN ΔSCF core-level binding energy from a ground state and a spin-polarised core-hole run (32 atoms, 4×4×4 k-mesh): 13 s on 16 vCPUs (AMD EPYC).", "Together these used 2.6 vCPU-hours."]}}